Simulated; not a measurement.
{"formula": "Ba2LaTaO6", "space_group": "C2/m", "property": "point defect", "of": {"defect": "Zr on La's site"}, "method": {"name": "r²SCAN supercell at one k-point, searched from several starting structures in PBEsol, relaxed in VASP, given its energies by single points in our DFT code, corrected for its size, and set against HSE06's band edges", "program": "VASP 6.6.1 for the supercells' structures, with our DFT code for their energies, our DFT code for the band edges and the permittivity, and pydefect 0.10.1 for the correction", "known_error": "Twenty donors' levels were 0.15 eV from measured ones on average, but the seven deeper than 0.1 eV were 0.4 off and the worst 1.4; formation energies were 0.5 eV off for Schottky and Frenkel pairs, nearly all in halides, and a like calculation of neutral oxygen vacancies was 0.8 eV off. All those tests but the oxygen vacancies' had VASP's energies for the supercells, and not our DFT code's. The cells weren't relaxed again in our DFT code, which would usually change the energies only slightly."}, "notes": ["Charges from +2 to −3 were calculated, in a supercell of 60 atoms whose images lie 10.5 Å apart. There, at one mean-value k-point, away from Γ, VASP relaxed 22 defect structures with PBEsol, and then, with r²SCAN, the best at each charge that the defect held. A relaxation stops, often at its first step in the second functional, once it is predicted to gain under 4 meV more in the first or 8 meV in the second, and that gain is counted. One that runs out of steps may have up to 50 meV left. The size correction (after Kumagai and Oba) uses a static permittivity of 30 to 48 by axis.", "Only the nearest neighbours are listed, so longer bonds may be left out. In such a compound of Ta, HSE06's gap may be too wide as well as too narrow, and the levels' depths err with it. The edges' error also passes into the formation energies of charged states, and of those with a shallow or localised carrier.", "The remaining notes are on the crystal's structure and ground state.", "In a wide-gap oxide of Ti, V, Nb, Ta, Mo or W, the gap in r²SCAN is typically 0 to 15% below the measured edge of absorption, by our tests."], "caution": "Some of these results are doubtful; see the notes after them.", "values": {"host_band_gap_eV": 5.1, "stable_charges": [1, 0], "further_charges_may_be_stable": true, "transition_levels": [{"charges": "+1/0", "above_valence_band_eV": 4.97, "below_conduction_band_eV": 0.13, "kind": "electron localised at the defect"}], "formation_energy_with_fermi_level_at_valence_band_top_eV": {"+1": -3.91, "0": 1.06}, "formation_energy_with_fermi_level_in_mid_gap_eV": -1.36, "growth_for_these_energies": {"favours_the_defect": "most", "chemical_potentials_from_elements_at_0_K_eV": {"Zr": -2.07, "La": -1.94}, "in_equilibrium_with": ["elemental Ta", "solid Ba₅Ta₄O₁₅ from the Materials Project", "solid BaZrO₃ from the Materials Project"]}, "unpaired_electrons": {"+1": 0, "0": 1}}, "structure": {"cell": {"a": 10.533, "b": 6.094, "c": 6.169, "beta": 125.14}, "sites": [["Ba", "4i", 0.2479, 0, 0.7412], ["La", "2a", 0, 0, 0], ["Ta", "2d", 0, 0.5, 0.5], ["O", "4i", 0.2738, 0, 0.2023], ["O", "8j", 0.0394, 0.269, 0.3145]], "relaxed_in": "r²SCAN", "starting_structure": "a calculated one from the Materials Project"}, "ground_state": {"method": "r²SCAN", "program": "our DFT code", "energy_above_hull_meV_per_atom": 0, "magnetic_order": "none"}, "notes_on_the_results": {"notes": ["Aligned by the mean electrostatic potential, HSE06's valence-band top lies 0.72 eV below r²SCAN's, and its conduction-band bottom 0.24 eV above r²SCAN's, whose gap is 4.14 eV with the supercell's settings. These values leave out spin–orbit coupling, which hardly changes the ground state's gap. Unless it is said below, a deep level stays put while those edges move, so its depth changes by that edge's shift.", "The formation energies and levels are from single points in our DFT code with r²SCAN, at the same k-point, on the structures that VASP relaxed: the perfect cell's and the defect's at charges of +2, +1, 0, −1, −2 and −3, and also as the trapped electron distorts it. The elements' energies are our DFT code's too, as the chemical potentials are. The structures, the spins, the orbitals that decide which states count and the relaxation that follows a capture are VASP's. So are r²SCAN's own gap and band edges above.", "At the level (+1/0) the electron is localised on a single Ta (one with 6 O neighbours). Its energy is taken from the orbital that it fills, in the distorted cell with that orbital empty, since r²SCAN would spread it out, and moves with the conduction-band bottom from r²SCAN to HSE06. It isn't known whether the defect can turn negative, since no starting structure put a second electron into the first one's distortion. At a charge of +2 the hole has a wide orbital made of the band's own states, so that hole's energy is counted from the valence-band top, and moves with it from r²SCAN to HSE06. It isn't clear whether one of its orbitals shifts with a band edge from r²SCAN to HSE06, which leaves its level (+2/+1) unsettled.", "At a charge of +1, it has 6 O at 2.13 to 2.16 Å, where La had 6 O at 2.39 Å. At a charge of +2, with one unpaired electron and 51% of the atoms' spin on six O, it has 6 O at 2.12 to 2.16 Å, where La had 6 O at 2.39 Å. At a charge of 0 the defect has the localised electron. 61% of its orbital is on one Ta, with 8% on one Zr nearby. The Ta's 6 bonds to O, of 1.96 to 2.18 Å, lengthen by between 0.00 and 0.07 Å.", "At a charge of +2 the defect can capture an electron from the conduction-band bottom, which frees 4.88 eV. Its luminescence isn't settled, since its level (+2/+1) turns on whether one of its orbitals moves with a band edge, which is in doubt, so these numbers are only for information. The atoms then move, by 1.0 amu^½ Å in mass-weighted distance, and give 0.39 eV to phonons, so the emission peaks at 4.49 eV. Of that relaxation, 0.28 eV is the correction for the cell's size, mostly for the ions' polarisation beyond it. The motion and its forces are only those within the cell. By the forces that set off that motion, the phonons' mean energy is 51 meV, and so the Huang–Rhys factor is 7.7. That makes the band 0.34 eV wide at half its height in the cold, and 0.38 eV at 300 K. The two states' parabolas cross 12.8 eV up, which is the classical barrier to capture without light. Any error in HSE06's gap passes into these energies.", "Where Zr has a partly filled d or f shell, its levels are less sure, since r²SCAN misplaces such a shell. At a charge of −1 the extra electrons spread widely from each of the search's usual starting structures that settled in PBEsol, whose conduction band lies too low. So four distorted starting structures were relaxed again at a k-point where that band lies 0.06 eV higher. None gave a settled structure with those electrons localised in the gap. A DX centre isn't ruled out.", "At a charge of +2, but for the move of the valence-band top to HSE06's, holes are bound hardly more deeply than in the perfect crystal, if at all, and may lie on the host. So that charge isn't counted. Whether a charge more positive than +1 is stable isn't known, since that turns on an energy that this method can't give.", "These numbers aren't settled, and are only for information. With the Fermi level at the valence-band top, the formation energy came out at −4.12 eV at a charge of +2. Counted from the valence-band top, the runs put the level (+2/+1) at 0.21 eV.", "O₂ is taken as no richer than at 1000 K and 1 bar, and all else is at 0 K. With the Fermi level less than 3.91 eV above the valence-band top its energy is below zero, so it would form until it had pushed the Fermi level back."]}, "run_times": {"this_property": ["Our DFT code, r²SCAN single point (10 atoms, 60 k-points): 7 s on 4 vCPUs (AMD EPYC).", "Our DFT code, HSE06 single point with band energies (10 atoms, 3×3×3 k-mesh, bands at 8 k-points): 31 s on 16 vCPUs (AMD EPYC).", "Our DFT code, r²SCAN single point with band energies (10 atoms, 5×5×5 k-mesh, bands at 4 k-points): 15 s on 4 vCPUs (Intel Xeon).", "Our DFT code, r²SCAN DFPT Γ-point phonons, permittivity and Born charges with their ground state (10 atoms, 60 k-points, further k-points of its own for the field's response): 18 s on 16 vCPUs (AMD EPYC).", "pydefect, finite-size charge corrections, 35 runs: 2 to 3 s each on 4 vCPUs, summing to 85 s.", "Our DFT code, r²SCAN single point, 8 runs (60 atoms, 1 k-point): from 27 s (charged cell) to 87 s (spin-polarised, charged cell) on 4 vCPUs (Intel Xeon), summing to 7.8 min.", "Our DFT code, r²SCAN single point with band energies (10 atoms, 5×5×5 k-mesh, bands at 16 k-points): 26 s on 4 vCPUs (Intel Xeon).", "Its runs, timed or not, include those on the perfect crystal, and any on an element, but not those behind its hull of competing phases."]}}